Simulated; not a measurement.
{"formula": "Ni3Ir2", "space_group": "R-3m", "property": "optical response and colour of a metal", "method": {"name": "r²SCAN", "program": "dft", "known_error": "In our tests on 21 metals, its reflectance near 633 nm missed the measured one by 4 percentage points in the median, but by 19 to 28 in copper, TiN and AuAl₂, and in an earlier test by 38 in VN."}, "notes": ["The spectrum is that of independent particles, without local fields or spin–orbit coupling. The free electrons' damping isn't calculated, but taken as 0.1 eV. The transitions between bands are smeared by 0.1 eV, and their lifetimes, which would smooth peaks and dips, are left out.", "A reflectance is a flat surface's at normal incidence, and the colour is that of its mirror reflection in daylight. They and ε are means over polarisations. The film is free-standing and has that mean ε, and the sunlight is AM1.5G. The sphere is far smaller than the wavelength, and a value for a range is a mean over photon energy.", "These are the figures of the magnetic order that is given, and can change much with that order. The plasma energy and colour can be far off if the moments are false.", "The lowest plasmon is taken as the first energy at which ε₁ rises through zero with an ε₂ under 2, or under 5 if that zero is sharp. The strongest peak of energy loss can lie far higher. Over 8 eV ε₁ often grazes zero, so the plasmon can be many eV wide, and another zero could have counted. Its energy hasn't been tested against measurement.", "The remaining notes are on the crystal's structure and ground state.", "r²SCAN can give a metal moments that are too large, or that the real one lacks, and can choose the wrong order."], "values": {"unscreened_plasma_energy_of_free_electrons_eV": 6.58, "least_unscreened_plasma_energy_over_polarisations_eV": 5.3, "polarisation_of_plasmon_and_onset": "across c", "lowest_plasmon_eV": 21.58, "interband_onset_eV": null, "reflectance_percent": {"450 nm": 71, "550 nm": 69, "633 nm": 71, "650 nm": 71}, "permittivity_at_633_nm": {"ε1": -16, "ε2": 30}, "interband_ε2": {"0.5 eV": 101, "0.75 eV": 71, "1 eV": 48, "1.25 eV": 44, "1.5 eV": 41, "2 eV": 29, "3 eV": 13, "5 eV": 5.7}, "plasmonic_quality_−ε1/ε2_at_633_nm": 0.53, "colour_CIELAB": {"L*": 87, "a*": 1, "b*": -1, "C*": 1}, "sunlight_absorbed_by_an_opaque_piece_percent": 26, "daylight_through_a_10_nm_film_percent": 14, "width_of_hyperbolic_range_eV": 0.0, "absorption_of_a_small_sphere_in_water_um2_per_um3": {"400 to 700 nm": 10, "700 to 1350 nm": 2.8}, "mean_interband_ε2_from_800_to_2500_nm": 58}, "structure": {"cell": {"a": 2.631, "c": 31.076}, "sites": [["Ni", "3a", 0, 0, 0], ["Ni", "6c", 0, 0, 0.1979], ["Ir", "6c", 0, 0, 0.4011]], "relaxed_in": "r²SCAN", "starting_structure": "a calculated one from the Alexandria database"}, "ground_state": {"method": "r²SCAN", "program": "dft", "energy_above_hull_meV_per_atom": 58, "magnetic_order": "ferromagnetic"}, "notes_on_the_results": {"notes": ["The DFT code found the electrons' ground state again for the spectrum, with its own PAW datasets, at the structure that an earlier build had relaxed. The spectrum's ε₁ includes, at each photon energy, the part from the empty bands above those that are summed, and from the atoms' cores where their datasets allow that.", "The free electrons' plasma energy is 6.58 eV (7.1 across c and 5.3 along c). The plasmon is given for light polarised across c, where the crystal conducts best. That polarisation's ε₁ first rises through zero at 7.47 eV, but with an ε₂ of 4.1 that is too damped to count as a plasmon. With such a loss a zero counts only if its width is under a fifth of its energy, and this one's width is more than that energy. The lowest zero that is sharp, or has little loss, is the plasmon at 21.58 eV.", "For light polarised across c, the ε₂ of the transitions between bands is already over 1 at 0.3 eV, the lowest energy that is looked at, so no onset is given. A clear window, in which it stays under 1 just above the plasmon, is looked for only where the plasmon lies under 5 eV.", "The absorption of a small sphere of it in water has no strong, clear peak between 0.5 and 5 eV, but rises to 93 μm² per μm³ by 5 eV. The sphere's plasmon needs ε₁ near −3.5 and a small ε₂.", "From 7.48 eV to 7.61 eV, ε₁ is negative for one polarisation and positive for another, and that is the widest of several such stretches. But to count as hyperbolic it has to be larger in size than ε₂ in both, and no such range is 0.05 eV wide. Within that stretch it comes nearest at 7.56 eV, where ε is 0.03 + 4.2i across c and −0.45 + 3.4i along c.", "ε₁ only grazes zero at the plasmon of 21.58 eV, so a small change in ε₁ would remove that crossing. At energies just above the plasmon it stays under 0.01, and it turns negative again at 21.67 eV. It then stays negative to the spectrum's end, at 24.00 eV."]}, "run_times": {"this_property": ["r²SCAN single point with independent-particle optics (5 atoms, 1,600 k-points, 46 empty bands, k·p interpolation between the k-points, spin-polarised): 2.0 min on 16 vCPUs (Intel Xeon)."]}}